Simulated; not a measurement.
{"formula": "ScAgAu", "space_group": "I4mm", "property": "relaxed structure and formation energy", "method": {"name": "r²SCAN", "program": "our DFT code", "known_error": "On alloys and other crystals with few anions or none in our tests, it missed measured formation enthalpies by 0.05 eV per atom and volumes by 1.5% on average. Its competing phases and elements may have used any of our builds. Put on one zero, their energies agreed within 0.13 meV per atom in nine of ten, but about one magnetic run in fifty ended in another state."}, "notes": ["A learned potential took the relaxation's first steps, and DFT finished it. No distortion of lower symmetry was looked for, except any that an order of spins or orbitals brings, so the crystal may be unstable against one.", "The values with spin–orbit coupling rest on a further run, with no atom moved. All the others leave it out. In our tests on six compounds, our DFT code and VASP differed by 0.01 eV per atom on average in the coupling's effect on the formation energy.", "The hull is built from a list of measured and predicted phases of these elements, in the same method. Most of those were relaxed by a learned potential and then loosely by DFT, which in a few left the potential's cell as it was.", "In our tests the cohesive energies of 22 transition metals missed by 0.4 eV per atom on average, and a compound carries its elements' errors in proportion.", "The states at the Fermi level are averaged over about 0.1 eV.", "The formation energy is relative to hcp Sc (ferromagnetic in r²SCAN, unlike the real metal; the moments lower that metal by about 40 meV per Sc atom), fcc Ag and fcc Au.", "Our list of phases has no other structure of this formula, so none was compared."], "structure": {"cell": {"a": 3.54, "c": 8.808}, "sites": [["Sc", "2a", 0, 0, 0], ["Ag", "2a", 0, 0, 0.3282], ["Au", "2a", 0, 0, 0.6573]], "relaxed_in": "r²SCAN", "before_relaxation": {"source": "a calculated one from the Open Quantum Materials Database", "space_group": "I4mm", "cell": {"a": 3.563, "c": 8.861}, "sites": [["Sc", "2a", 0, 0, 0], ["Ag", "2a", 0, 0, 0.329], ["Au", "2a", 0, 0, 0.6573]]}}, "values": {"formation_energy_eV_per_atom": -0.616, "energy_above_hull_meV_per_atom": 0, "cohesive_energy_eV_per_atom": 4.06, "band_gap_eV": 0.0, "states_at_fermi_level_per_eV_per_atom": 0.35, "unenhanced_sommerfeld_coefficient_mJ_per_K2_per_mol_of_atoms": 0.83, "density_g_per_cm3": 10.52, "volume_Å3_per_atom": 18.4, "magnetic_order": "none", "formation_energy_with_spin_orbit_eV_per_atom": -0.631, "band_gap_with_spin_orbit_eV": 0.0, "states_at_fermi_level_with_spin_orbit_per_eV_per_atom": 0.35, "dimensions_of_bonding": 3, "is_polar": true, "nearest_neighbours_Å": {"Sc–Au": 2.86, "Sc–Ag": 2.89}, "neighbours": {"Sc": "5 Au (4 at 2.86 and 1 at 3.02 Å), 5 Ag (1 at 2.89 and 4 at 2.93 Å) and 4 Sc at 3.54 Å", "Ag": "5 Sc (1 at 2.89 and 4 at 2.93 Å) and 5 Au (1 at 2.90 and 4 at 2.92 Å)", "Au": "5 Sc (4 at 2.86 and 1 at 3.02 Å) and 5 Ag (1 at 2.90 and 4 at 2.92 Å)"}, "shortest_distances_of_other_pairs_Å": {"Ag–Ag": 3.54, "Au–Au": 3.54}, "lowest_mixture_of_other_formulas": [{"formula": "Sc2AgAu3", "space_group": "P4mm", "share_of_atoms": 0.5, "formation_energy_eV_per_atom": -0.749, "structure_is_from": "OQMD"}, {"formula": "Sc2Ag3Au", "space_group": "P4mm", "share_of_atoms": 0.5, "formation_energy_eV_per_atom": -0.457, "structure_is_from": "OQMD"}], "energy_above_that_mixture_meV_per_atom": -14}, "notes_on_the_results": {"notes": ["The relaxed crystal is itself among the listed phases, one from OQMD.", "No lower state came from starting with parallel spins."]}, "run_times": {"relaxation_and_ground_state": ["Our DFT code, r²SCAN single point, 4 runs (3 atoms): from 5 s (576 k-points, light settings) to 8 s (576 k-points, spin-polarised, light settings) on 4 vCPUs (AMD EPYC), summing to 26 s.", "Our DFT code, r²SCAN relaxation (3 atoms, 864 k-points, 5 steps): 12 s on 4 vCPUs (AMD EPYC).", "Our DFT code, r²SCAN relaxation (3 atoms, 4,000 k-points, 4 steps): 12 s on 16 vCPUs (AMD EPYC).", "Our DFT code, r²SCAN single point with band energies (3 atoms, 864 k-points, bands at 348 k-points): 12 s on 4 vCPUs (AMD EPYC).", "Our DFT code, r²SCAN single point with density of states (3 atoms, 3,087 k-points): 16 s on 4 vCPUs (AMD EPYC).", "Our DFT code, r²SCAN+SOC single point with density of states (3 atoms, 3,087 k-points): 18 s on 16 vCPUs (AMD EPYC).", "Together these used 12 vCPU-minutes."]}}